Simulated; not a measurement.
{"formula": "MoFe2P12", "space_group": "Pbcn", "property": "point defect", "of": {"defect": "As on P's site", "site": ["P", "8d", 0.0872, 0.4381, 0.3559]}, "method": {"name": "r²SCAN supercell at one k-point, searched from several starting structures in PBEsol, corrected for its size, and set against HSE06's band edges", "program": "VASP 6.6.1, with our DFT code for the band edges and the permittivity, and pydefect 0.10.1 for the correction"}, "notes": ["An electron that might trap itself beside it wasn't sought. Only the nearest neighbours are listed, so longer bonds may be left out. HSE06 may make the gap of a non-magnetic compound of Fe far too wide, as it does pyrite's by over 1 eV, so levels may lie nearer one edge or both than is given. The edges' error also passes into the formation energies of charged states, and of those with a shallow or localised carrier.", "The remaining notes are on the crystal's structure and ground state.", "r²SCAN puts the magnetic metals Cr, Fe and Co too low in energy beside many of their compounds, so one that has been made can seem unstable, most of all where that element is among its competing phases."], "caution": "The crystal's structure or ground state is in some doubt; see the notes after the results.", "structure": {"cell": {"a": 13.734, "b": 5.676, "c": 11.102}, "sites": [["Mo", "4c", 0, 0.1001, 0.25], ["Fe", "8d", 0.1505, 0.3961, 0.5417], ["P", "8d", 0.0081, 0.2461, 0.6012], ["P", "8d", 0.0872, 0.4381, 0.3559], ["P", "8d", 0.0917, 0.235, 0.0609], ["P", "8d", 0.1686, 0.016, 0.8044], ["P", "8d", 0.1893, 0.3807, 0.7295], ["P", "8d", 0.2025, 0.0315, 0.5002]], "relaxed_in": "r²SCAN", "starting_structure": "a measured one from the Crystallography Open Database"}, "values": {"host_band_gap_eV": 0.64, "stable_charges": [0], "transition_levels": [], "formation_energy_with_fermi_level_at_valence_band_top_eV": {"0": 0.33}, "formation_energy_with_fermi_level_in_mid_gap_eV": 0.33, "growth_for_these_energies": {"favours_the_defect": "most", "chemical_potentials_from_elements_at_0_K_eV": {"As": 0.0, "P": -0.15}, "in_equilibrium_with": ["elemental As", "solid MoP₄ from the Materials Project", "solid MoP₂ from the Materials Project"]}}, "ground_state": {"method": "r²SCAN", "program": "our DFT code", "energy_above_hull_meV_per_atom": 3, "magnetic_order": "none"}, "notes_on_the_results": {"notes": ["Charges from +2 to −2 were calculated, in a supercell of 120 atoms whose images lie 11.4 Å apart. There, at one mean-value k-point, away from Γ, VASP relaxed 17 defect structures with PBEsol, and then, with r²SCAN, the best at each charge that the defect held. A relaxation stops, often at its first step in the second functional, once it is predicted to gain under 4 meV more in the first or 8 meV in the second, and that gain is counted. One that runs out of steps may have up to 50 meV left. The size correction (after Kumagai and Oba) uses a static permittivity of 23 to 24 by axis, from our DFT code's perturbation theory with r²SCAN. That functional gives this crystal a direct gap of only 0.53 eV, so the permittivity is a rough one, from a coarse k-mesh that avoids the points of high symmetry. Of three sites it is on the one that is lowest at a charge of 0, by 0.04 and 0.08 eV in PBEsol. Its other charges were started only there, and on another site its levels may differ. Of the six sites that P has, only three were calculated.", "Aligned by the mean electrostatic potential, HSE06's valence-band top lies 0.47 eV below r²SCAN's, and its conduction-band bottom 0.06 eV above r²SCAN's, whose gap is 0.10 eV with the supercell's settings. Unless it is said below, a deep level stays put while those edges move, so its depth changes by that edge's shift.", "The defect is neutral at every Fermi level, with no level in the gap.", "At a charge of 0, it has 1 Fe at 2.32 Å, 2 P at 2.32 to 2.35 Å and 1 Mo at 2.59 Å, where P had 2 P at 2.23 to 2.27 Å, 1 Fe at 2.25 Å and 1 Mo at 2.55 Å.", "These energies put the crystal 3 meV per atom above its competing phases of other formulas, which is within the functional's error, so it is taken as level with them, which narrows the chemical potentials' range or fixes them.", "The remaining notes are on the crystal's structure and ground state.", "In r²SCAN, a gap as narrow as this crystal's is often half the real one, or less."], "on_the_method": {"known_error": "This sort of defect wasn't checked systematically, but donors' levels deeper than 0.1 eV were 0.4 eV from measured ones on average, and anion vacancies' 0.6 eV; formation energies were 0.5 eV off for Schottky and Frenkel pairs, nearly all in halides, and a like calculation of neutral oxygen vacancies was 0.8 eV off."}}, "run_times": {"this_property": ["Our DFT code, r²SCAN single point (60 atoms, 12 k-points): 29 s on 4 vCPUs (AMD EPYC).", "Our DFT code, HSE06 single point with band energies (60 atoms, 8 k-points, bands at 2 k-points): 6.2 min on 32 vCPUs (AMD EPYC).", "Our DFT code, r²SCAN single point with band energies (60 atoms, 45 k-points, bands at 4 k-points): 18 s on 16 vCPUs (AMD EPYC).", "Our DFT code, r²SCAN DFPT permittivity and Born charges with their ground state (60 atoms, 12 k-points): 30 min on 16 vCPUs (AMD EPYC).", "Our DFT code, r²SCAN DFPT Γ-point phonons with their ground state (60 atoms, 12 k-points): 11 h on 16 vCPUs (AMD EPYC).", "pydefect, finite-size charge corrections, 12 runs: 3 to 4 s each on 4 vCPUs (AMD EPYC), summing to 37 s.", "Its runs, timed or not, include those on the perfect crystal, and any on an element, but not those behind its hull of competing phases."]}}